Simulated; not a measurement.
{"compound": "Ru(C6H4N)(C5H5)", "formula": "C11H9NRu", "g_per_mol": 256.3, "ligands_with_charges_guessed_from_their_bond_lengths": {"C6H4N": "[N-]=C=C1C=CC=C1, bound by 5 C in the start", "C5H5": "c1cc[cH-]c1, bound by 5 C in the start"}, "crystal": "This packing is hypothetical. The start is the measured structure of Fe(C6H4N)(C5H5) (at 293 K, Nemykin et al., 2007, doi:10.1021/om070160k; COD 4073193), with its Fe replaced by Ru. A real crystal of the compound, if there is one, may pack or join in another way, which would probably make it less volatile. As it's used here, it's in P2_12_12_1 and is made of molecules, with 4 C11H9NRu in a primitive cell.", "method": "Plane-wave PAW DFT in VASP 6.6.1, at 520 eV, without spin–orbit coupling. rev-vdW-DF2 relaxed the crystal, with its cell and in its starting symmetry unless a mode at Γ proved clearly unstable, and the free molecule. r²SCAN-D4, r²SCAN+rVV10 and, in all but the dearest crystals, PBE0-D4 are single points on those structures. The compound is taken to stay this crystal and to evaporate whole: melting, other crystal forms, the loss of a ligand and decomposition weren't calculated, so a value doesn't show that it can be sublimed. Each molecule is in a cube that keeps it over 9 Å from its images, with a dipole correction. The crystal's k-mesh is 2×2×2 for its energies, in a primitive cell of 7.8×10.6×10.7 Å. PBE0's exact exchange is cut off at 7 Å in both phases. No larger or smaller molecule was tried in the vapour. Every method shares rev-vdW-DF2's harmonic vibrations. The crystal has no thermal expansion or disorder, which overstates the entropy of sublimation and the pressure. The gas is ideal, with one conformer and any mirror image. Above its melting point the real pressure is the liquid's, which is lower. The vibrations come from finite differences, of 0.015 Å in the gas and 0.015 Å in the crystal, in a cell of 176 atoms at one k-point, with Phonopy and no dipole–dipole correction. Imaginary modes count as real, and none as under 8 cm⁻¹. By our own approximation, each group that can turn has a weak further spring, so that its entropy tends to a free rotor's and doesn't grow without limit.", "known_errors": ["In a check against measurements, rev-vdW-DF2 met our marks for enthalpies and temperatures, but missed our mark for changes between like compounds. They're mostly halides, carbonyls, cyclopentadienyls and β-diketonates, with no amide or alkoxide. Some vibrations, single points and gases' shapes were redone after its first scores.", "On 69 measured crystals the enthalpy's mean error was 13% in rev-vdW-DF2, 13% in r²SCAN-D4, 19% in r²SCAN+rVV10 and 11% in PBE0-D4, with biases of +8%, +3%, +17% and +3%. Part of that is the measurements', as two of one compound differ by 13% on average, in the 39 that have several. In rev-vdW-DF2 the change between 92 like pairs was off by 14 kJ/mol (81% of its mean size), with the right sign in 40 of the 53 changes of 10 kJ/mol or more.", "On 29, the kelvins at which a measured pressure is reached were off by 8%, 12%, 8% and 12%, in that order of methods, and the pressures by a mean 1.0, 1.6, 1.0 and 1.7 powers of ten. For the 16 metal-organics, hypothetical packings included, log10 of the calculated pressure over the measured one averaged +1.2, +1.9, +0.1 and +2.4, and 9 M(acac)3's entropies of sublimation were 12 to 20% too high, which r²SCAN+rVV10's high enthalpies offset.", "Hypothetical packings were off by 24% in 25 enthalpies and 15% in 6 temperatures, in rev-vdW-DF2. The worst temperature, ZrBr4's, was off by -44%.", "A second DFT program, our DFT code, repeated 44 early crystals' static energies on the same structures. It differed by a mean 1.5% in r²SCAN+rVV10, but was always lower in rev-vdW-DF2: by 4 to 7% for compounds with carbon, and by up to 18% for halides.", "In small crystals, 680 eV (six tested) or finer grids (five) moved the static energies by 0.6% at most. Another 3 Å on the least vacuum and the mesh's least repeat (eleven) moved them by up to 0.3%, or 2% in SbI3. A larger cell for the vibrations moved six crystals' entropies by up to 1.6%, and their lowest optical modes by up to 7%, but in 39 whose first cell had forces of over 0.04 eV/Å it moved the entropy by up to 6%, and in 17 of those a low mode by 10 to 58%. ", "For a random 30 early molecules of over 35 atoms, a longer search of the gas's shapes, from another seed, gained at most 0.6 kJ/mol (0.3% of the static energy). "], "spin": {"net_unpaired_electrons": "0", "about": "No other spin of the crystal's own molecule was calculated."}, "sublimation": [{"change": "Ru(C6H4N)(C5H5), crystal → Ru(C6H4N)(C5H5), gas", "static_energy_kJ_per_mol": {"rev-vdW-DF2": 105.5, "r²SCAN-D4": 98.0, "r²SCAN+rVV10": 111.4, "PBE0-D4": 97.0, "range": "14.4 kJ/mol, 14% of their mean size"}, "enthalpy_at_298_K_kJ_per_mol": {"rev-vdW-DF2": 99.5, "r²SCAN-D4": 92.1, "r²SCAN+rVV10": 105.4, "PBE0-D4": 91.0, "range": "14.4 kJ/mol, 15% of their mean size"}, "entropy_at_298_K_and_1_bar_J_per_mol_K": 205, "zero_point_change_kJ_per_mol": -3.7}], "vapour_pressure_over_the_crystal": {"°C": [25, 50, 100, 150], "log10_Pa": {"r²SCAN-D4": [0.8, 2.8, 4.3], "r²SCAN+rVV10": [-2.7, -1.3, 1.0, 2.7], "PBE0-D4": [-0.2, 1.0, 3.0, 4.4]}, "K_at_which_it_is_133_Pa_(1_Torr)": {"rev-vdW-DF2": 383, "r²SCAN-D4": 354, "r²SCAN+rVV10": 406, "PBE0-D4": 350, "range": "56 K, 15% of their mean size"}}, "parts_of_the_first_static_energy_kJ_per_mol": {"parting_the_rigid_molecules_in_rev-vdW-DF2": 106.8, "their_relaxing_in_the_gas_in_rev-vdW-DF2": -1.3, "the_D4_term_of_r²SCAN-D4": 52.1, "the_D4_term_of_PBE0-D4": 88.7}, "in_rev-vdW-DF2": {"mean_bonds_Å": {"relaxed_crystal": {"Ru–C": 2.185}, "gas": {"Ru–C": 2.183}}, "crystal": {"density_g_per_cm3": 1.926, "short_contacts_between_molecules_Å": {"N···H": 2.39, "C···H": 2.69, "N···C": 3.27, "Ru···C": 4.34}, "lowest_optical_modes_at_Γ_cm-1": "39 40 41 47 49 51 54 56 56 57 60 62", "space_group": "P2_12_12_1", "hall_symbol": "P 2ac 2ab", "cell_Å_and_degrees": [7.806, 10.621, 10.661, 90.0, 90.0, 90.0], "fractional_sites": "Ru 0.2694 0.1089 0.1975; N 0.2910 0.3732 0.4913; C 0.3332 0.3269 0.3967; C 0.9972 0.0635 0.2154; C 0.0644 0.0035 0.1051; C 0.0876 0.0143 0.3220; C 0.1961 0.9176 0.1438; C 0.2105 0.9245 0.2779; C 0.4065 0.2346 0.0679; C 0.5277 0.1553 0.1315; C 0.3169 0.3081 0.1592; C 0.5154 0.1782 0.2636; C 0.3854 0.2742 0.2811; H 0.8954 0.1335 0.2194; H 0.0219 0.0189 0.0091; H 0.0661 0.0413 0.4192; H 0.2701 0.8566 0.0823; H 0.3004 0.8721 0.3358; H 0.3874 0.2384 0.9670; H 0.6136 0.0880 0.0870; H 0.2194 0.3795 0.1424; H 0.5931 0.1368 0.3378"}, "gas": {"Ru(C6H4N)(C5H5)": {"search": "The learned potential OrbMol-v2 relaxed 24 shaken starts, with any groups turned, and no other isomer tried. DFT relaxed the shape that it has in the crystal's start, and the potential's lowest. The first ended lower, by 2.0 kJ/mol. One ring was then turned halfway to its next atom and it was relaxed again, which gained under 0.3 kJ/mol, if anything.", "ligand_atoms_at_bonding_distance": "Ru has 10 C", "dipole_D": 5.07, "symmetry_within_0.3_Å": {"symmetry_number": 1}, "lowest_modes_cm-1": "28 71 142 165 171 322 361 376 382 429 436 486", "structure_Å": "Ru -0.274 -0.227 0.082; N 2.733 2.533 -0.970; C 2.309 1.559 -0.486; C -1.643 -0.058 -1.613; C -2.183 -0.985 -0.660; C -1.527 1.219 -0.972; C -2.401 -0.278 0.570; C -1.997 1.085 0.376; C 1.172 -1.838 0.428; C 0.954 -1.131 1.657; C 1.695 -0.919 -0.536; C 1.339 0.234 1.470; C 1.811 0.371 0.109; H -1.374 -0.283 -2.642; H -2.397 -2.035 -0.839; H -1.136 2.128 -1.425; H -2.811 -0.699 1.485; H -2.042 1.879 1.118; H 0.982 -2.894 0.257; H 0.569 -1.560 2.579; H 1.991 -1.140 -1.558; H 1.321 1.027 2.211"}}}, "run_times": ["r²SCAN single point on a molecule, to choose its spin, in VASP (22 atoms): 65 s on 16 vCPUs (AMD EPYC).", "rev-vdW-DF2 relaxation of a crystal and its cell in VASP (88 atoms): 650 s on 16 vCPUs (AMD EPYC).", "rev-vdW-DF2 force constants of a crystal by finite differences in VASP, 3 runs (176 atoms): 4,204 to 4,473 s each on 16 vCPUs (AMD EPYC, Intel Xeon).", "phonons and free energies from the force constants, in Phonopy (88 atoms): 3 s on 4 vCPUs (Intel Xeon).", "single points on a crystal, up to r²SCAN+rVV10, in VASP (88 atoms): 222 s on 16 vCPUs (AMD EPYC).", "single points on a crystal, up to PBE0, in VASP (88 atoms): 788 s on 16 vCPUs (Intel Xeon).", "rev-vdW-DF2 single point on a molecule in its crystal's shape, in VASP (22 atoms): 88 s on 16 vCPUs (AMD EPYC).", "a search of a molecule's shapes, with the learned potential OrbMol-v2 (22 atoms): 60 s on 8 vCPUs (Intel Xeon).", "rev-vdW-DF2 relaxation of a molecule in VASP, 3 runs (22 atoms): 478 to 630 s each on 16 vCPUs (AMD EPYC, Intel Xeon).", "rev-vdW-DF2 force constants of a molecule by finite differences in VASP, 2 runs (22 atoms): 1,171 to 1,503 s each on 16 vCPUs (AMD EPYC, Intel Xeon).", "single points on a molecule, up to r²SCAN+rVV10, in VASP (22 atoms): 233 s on 16 vCPUs (AMD EPYC).", "single points on a molecule, up to PBE0, in VASP (22 atoms): 109 s on 16 vCPUs (AMD EPYC)."]}